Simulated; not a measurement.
{"film": "ZrAl3", "face": "D0₂₃-ZrAl₃(110)", "precursor": "ZrBr4", "co_reactants": ["Al(CH3)3"], "about": "A calculated cycle of thermal atomic layer deposition (ALD), in growth on one face of the film itself, so it says nothing of nucleation on another material. Its values are calculated, and use a measurement only where they say so. The precursor and the process may never have been tried, and volatility wasn't calculated. * marks an adsorbed species, (g) a gas and (s) a solid. Formulas show which atoms are joined, and no multiple bonds.", "caveat": "In rev-vdW-DF2's tests of this slab with Cl, CO and an adatom, a finer k-mesh than the energies' moved an energy of adsorption by up to 0.03 eV (1.9%), a wider cell (where the site was the same) by 0.01 eV (0.7%), and more held layers by 0.05 eV (3.6%), where the percentages are of those energies' mean size. The film is taken to be this form of the crystal, though it may grow in another, or be amorphous.", "series": ["Thermal ALD on D0₂₃-ZrAl₃(110) with Al(CH3)3, in which the metal's precursor changes", "Thermal ALD on D0₂₃-ZrAl₃(110) from ZrBr4, in which the co-reactant changes", "Thermal ALD from ZrBr4 and Al(CH3)3, in which the film or its face changes"], "conditions": "Single Al(CH3)3 units are in equilibrium with larger molecules, which are taken to land as such units with no barrier.", "method": {"slab": "The slab was cut from the crystal at rev-vdW-DF2's lattice (a = 4.007, c = 17.296 Å), and is 8.6 Å thick, with its lowest 57% of atoms held and Al outermost. In rev-vdW-DF2 it had the lowest surface energy of 26 endings of 5 low-index faces that aren't polar, each in its smallest cell, at chemical potentials midway between those of the film's equilibria with its two neighbouring solids.", "dft": "Plane-wave PAW DFT in our DFT code. Each adsorbed fragment and each step was calculated alone on a slab about 11 to 14 Å wide. Learned potentials proposed poses and paths, and rev-vdW-DF2 gave the structures and the adsorbates' harmonic vibrations. r²SCAN+rVV10, optB88-vdW and RPBE are single points on those. optB88-vdW is close kin to rev-vdW-DF2, so their agreement shows little. RPBE has no dispersion, and can leave a molecule unbound on those structures, which acts as a false barrier to its landing, so its kinetics means little for bulky precursors.", "network": "The steps were listed by rule: the loss of each ligand, the scissions of small fragments, chosen transfers of H and of ligands, and the ways to volatile products. A step outside that list may be faster. A metal complex or silane that any of our cycles doses is taken only in the pose in which it lands, even where a step makes it on the face. Some have a form that is lower by 0.2 to about 2 eV, so such a step can be far too slow. No step here joins C* to C2*, which can matter. The co-reactant by itself runs on all this cycle's steps, which depend on the precursor's ligands, so its own deposit, and whether growth counts as self-limited, can differ greatly between cycles on one face.", "rates": "Harmonic transition-state theory, on the adsorbates' own modes less a saddle's lowest, with those under 50 cm⁻¹ raised to that, and ideal gases with their full entropy. There's no tunnelling, and equivalent paths count once. Diffusion and a molecule's landing in its adsorbed state are assumed to have no barrier. An atom joins or leaves a solid, with no barrier, as a bare adatom. On a flat face a lone one usually lies well above the solid, so the last ligand may leave more easily at a real step or island. A metal atom can also do so with one of the face's O, as at a kink, and in a further run with one halogen. Either can give etching, which may or may not be real. Where DFT's layers of a compound film's own elements, or of Al or Zn, gather into islands, atoms also pass straight between those and the solids, which can speed etching as well as growth, though a step's values are a lone adatom's. Other atoms first have to leave theirs.", "simulation": "Our own mean-field rate equations, with 15 sites a nm² and nothing fitted to measurements, ran from the clean face for up to 100 cycles. Residues can go on building up for thousands, so even a growth that isn't marked as still changing may later fall, or stop. By-products never return, one with a metal, Si or B but no C or H leaves no faster than its vapour pressure in that functional allows (where it isn't also a reactant, and the calculated solids and 100 Pa of O2 can make it up; RPBE's is often many powers of ten above the others', and can give false etching), and the face keeps its structure. In a cycle, residues stay on top and block the face, and a solid that their chemical potentials favour is only noted. The precursor was also run by itself, on the steps that all its cycles on this face share, and once more with its metal's carbides, nitrides, oxides and phosphides free to grow and one atomic layer of the film within reach. Any carbon of its own can also become graphite, with no barrier, in a third such run, and in no other. In those three its own O, and its N except on a nitride, are crowded as its other fragments are. No other solid has a surface of its own, so the model can miss the growth of an oxide that ends a real window. The cycles ended sooner only where they repeated exactly, or were very slow to integrate. Any others are marked as still changing if their deposit varied by over 5% plus 0.005 atoms a nm² in the last 30, unless they swing. A swing's mean can depend on the time steps. The metal and each calculated compound of the film's two elements can grow, with no barrier to nucleation or to mixing, though a bare metal atom reaches a compound only through its pure solid, and one atomic layer of the earlier film can react in each cycle, or in the whole of a reactant's run by itself. Many windows rest on that depth. Bare foreign adatoms that are under 1e-20 a site name no solid, unless the face also holds islands of them, or bare carbon chains.", "crowding": "A fragment's binding weakens as in DFT's layers of it, or of one with the same two or more atoms other than H, and steeply beyond the densest, which a small cell can make too sharp for a large ligand. Any other, and NH3, is raised by the layer's spreading pressure times its van der Waals footprint, and if it's volatile by at most its binding. Any attraction in DFT's layers is left out, unless single atoms gather into islands. A gas with a calculated vapour pressure counts as volatile above 1e-4 Pa, a sharp switch that can itself start or stop the growth. Only this cycle's own layers lend their curves, so another cycle on this face may crowd the same fragment differently. A molecule that may lie on top of the layer takes almost no room, so one that evaporates slowly can pile up past a layer. A metal complex's saddle is raised as its reactants are, and any other by the mean of its two sides. There are no hydrogen bonds between unlike species, so NH3 and H2O are hindered too much. In 5678 of our rev-vdW-DF2 calculations of a fragment or a saddle in a layer of another, made after this rule was chosen, the mean rise was 0.52 eV, and 0.80 eV by this rule, whose mean error was 0.50 eV (77% of the rises' mean size). 40% of those layers were of O, CO, Cl or F, and 75% on pure metals. A full layer can jam, since a step's products need their whole size in it, which can give a false lack of growth. Growth can be very sensitive to those sizes: making one residue 7% smaller cut one cycle's a hundredfold, and giving fragments that differ only in H their own sizes, in place of one, moved some onsets by over 200 K, in several functionals alike. The model also assumes that H crowds only H, that bare metal atoms crowd only each other, that a co-reactant's own O, N, halogen, Si, B, Al or Zn species crowd only each other (but for O beside a halide or oxide precursor), and that all the rest crowd each other. In DFT's layers those groups do crowd each other. The assumption stands in for a real layer's defects and for reactions on top of it, so the groups' amounts can add up to more than a real face holds. One further run has a single group."}, "checks_against_measurements": ["This model missed our pass mark against published processes (70% of each outcome right, and temperatures within 50 K, better than guessing their median and 75% in order). So did an earlier version, whose cases guided its changes. It ran at its own doses, on flat faces, and is fitted to no case, but wasn't built blind to any. Growth counted, self-limited or not, at any temperature that the paper tried, unless one foreign solid stayed favoured. The figures are rev-vdW-DF2's. Its new cases are too few for a pass. Of 6 processes that grew the metal, it grew it in 3, but all of those are just old cases with one more dose. In 6 that grew an oxide or a nitride, it grew no metal, but nothing else either. For 7 precursors, its temperatures of decomposition were a mean 219 K from the published ones (42% of the absolute temperature; +162 K with its sign), or 120 K (23%; +40 K) if their carbon can become graphite, against 85 K for guessing their median. Many of the published ones are only upper bounds, and one is disputed. On the old cases, which are no test of the changes, it grew the metal in 19 of the 24 that did (RPBE in 4, and rev-vdW-DF2 in 2 if every adsorbate crowds every other), and wrongly in 3 of the 11 that didn't. It was off by 78 K (16%; +58 K) in 18 lowest reported temperatures of growth, against 47 K for guessing, and by 267 K (50%; +255 K) in 8 of decomposition, or 126 K (24%; +37 K) with graphite, against 86 K. Temperatures outside 50 to 650 °C count as those ends, and without graphite 9 of the 15 precursors didn't decompose below 650 °C. Most of the processes that grew the metal burn the ligands of Ru, Rh or Ir, and none confirms the model's growth from a chloride, or of a silicide or an aluminide.", "The model also missed our pass mark on published processes for Co, Cu, Ni, Pt, W and four nitrides, with no silicide or aluminide among them. They were listed beforehand, but the model was then changed after runs on closely related cycles, and a few weren't calculated. In rev-vdW-DF2 it grew the metal in 13 of 15 that did (7 if every adsorbate crowds every other, and 4 in RPBE), though two of those were only a Cu precursor's own decomposition. The count stayed at 13 until more of nitrogen's steps were added, which made it 14, but that came after these results had been seen, so the gain is no test. It grew the metal in just 2 of 12 more that had been set aside as poorer tests. It grew a conducting nitride in 2 of 10 that did, and only from 450 °C. Of 28 that gave an oxide, another nitride or nothing, it wrongly grew the conductor in 11 (4 with that crowding), and nothing in 14. With O₂ or O₃ as the only co-reactant, all 12 processes of Co, Cu, Ni and W really gave oxides, but it gave the metal in 7. It was off by a mean 122 K (23% of the absolute temperature; +89 K with its sign) in 11 lowest reported temperatures of growth, most of all on the nitrides, against 79 K for guessing their median. In 11 temperatures of decomposition, many only bounds and none on Cu or Ni, it was off by 264 K (51%; +264 K), or 135 K (26%; +84 K) with graphite, against 66 K. Those figures count as 650 °C the 2 that didn't grow below that, and the 7 that didn't decompose (1 with graphite).", "Against the tabulated enthalpies of 26 whole reactions of 12 precursors (halides, carbonyls and RuO₄), for each molecule of precursor, the mean absolute error was 1.57 eV (47% of the mean size) in rev-vdW-DF2, 1.59 (47%) in r²SCAN+rVV10, 1.94 (57%) in optB88-vdW and 1.76 (52%) in RPBE. Every one was too far uphill in every method, so the methods' spread doesn't show this error. VASP repeated three of them in all but RPBE, and was a further 0.05 to 0.36 eV uphill (2% to 13% of the error). In rev-vdW-DF2, 93 differences between them of over 0.3 eV (5.1 on average) were 15% off, and 95% had the right sign. So rev-vdW-DF2 missed our pass mark (0.5 eV and 15%). For 3 that burn two precursors' ligands, the mean absolute error was 5.53 eV (8.9% of the mean size) in rev-vdW-DF2, 4.46 (7.1%) in r²SCAN+rVV10, 5.67 (9.1%) in optB88-vdW and 4.88 (7.8%) in RPBE. So rev-vdW-DF2 missed our pass mark (the same).", "Against 15 barriers of small molecules on Ru, Rh, Ir and NiAl, derived from measurements (three are those of functionals that match molecular beams, one of them RPBE), the mean absolute error was 0.41 eV (46% of the mean size) in rev-vdW-DF2, 0.50 (55%) in r²SCAN+rVV10, 0.35 (39%) in optB88-vdW and 0.16 (18%) in RPBE. On average rev-vdW-DF2 put the 7 from the gas 0.56 eV (77%) too low, the 5 splittings on the surface 0.29 eV (31%) too low and the 3 recombinations 0.28 eV (22%) too high. In rev-vdW-DF2, 29 differences between them of over 0.2 eV (0.87 on average) were 58% off, and 86% had the right sign. So rev-vdW-DF2 missed our pass mark (0.2 eV and 25%, with differences under 50% off and 85% right in sign). RPBE met it. Trends between faces are barely tested. No measured case had a halogen, a precursor or a large ligand, or was on Mo or a silicide.", "Against 9 binding energies of H, O and small molecules on Ru, Rh and Ir, derived from measurements, the mean absolute error was 0.33 eV (29% of the mean size) in rev-vdW-DF2, 0.49 (43%) in r²SCAN+rVV10, 0.33 (29%) in optB88-vdW and 0.29 (25%) in RPBE. In rev-vdW-DF2, all of them were too strong. RPBE's error is mostly that of NH₃ and two alkanes, which it binds too weakly or not at all. So rev-vdW-DF2 missed our pass mark (0.2 eV and 25%, with differences under 50% off and 85% right in sign). Trends between faces are barely tested. No measured case had a halogen, a precursor or a large ligand, or was on Mo or a compound."], "this_network": {"fragments": 38, "steps": {"with a saddle": 54, "with no saddle on their lowest proposed path": 1, "with an estimated top": 3, "dropped, since a fragment of theirs falls apart by itself": 1}, "layers": 10}, "how_steps_are_given": "All are for the bare face, and count from reactants that lie apart, so crowding changes them. A rate is the constant times each reactant's coverage, and a landing's is for one site at its dose's pressure. The lists of fastest steps rank only scissions, chosen transfers and desorption, and not additions or most other reverse steps, which may be faster.", "cycle": {"simulation": "rev-vdW-DF2's at 250 °C", "outcome": "self-limited growth, with solid ZrC favoured", "its last cycle's balance for each Zr atom, to two figures, without traces but with side reactions, which an endless supply of gas can make huge": "ZrBr4(g) + 6.1 Al(CH3)3(g) → 0.01 Zr2Al3(s) + 0.89 ZrAl2(s) + 0.092 ZrAl3(s) + 4 Al(CH3)2Br(g) + 4.8 C2H2(g) + 9.7 H2(g) + 0.44 CH3(g) + 0.088 CH4(g)", "route": "One closed route along that cycle's net flows, for one unit of ZrAl2. Others run beside it, so its net reaction needn't be the balance. This route uses up ZrAl2 in the dose of Al(CH3)3, unlike the simulated dose as a whole, which gains it.", "net": {"reaction": "ZrBr4(g) + 6 Al(CH3)3(g) → ZrAl2(s) + 4 Al(CH3)2Br(g) + 5 C2H2(g) + 10 H2(g)", "electronic energy, and free energy at 200, 300 and 400 °C with each gas at 1 bar, in eV": {"rev-vdW-DF2": [15.0, 6.57, 5.21, 3.82], "r²SCAN+rVV10": [16.42, 7.99, 6.63, 5.24], "optB88-vdW": [15.2, 6.77, 5.4, 4.02], "RPBE": [14.98, 6.55, 5.18, 3.79]}}, "doses": [{"dose": "ZrBr4", "sum": "10/3 ZrAl3(s) + ZrBr4(g) → 13/3 ZrAl2(s) + 4/3 AlBr3*", "steps": [{"step": "ZrBr4(g) → ZrBr4*", "rev-vdW-DF2": [-2.52, 0.0, 3.6, 3.6, 3.5], "r²SCAN+rVV10": [-2.67, 0.0, 3.6, 3.6, 3.5], "optB88-vdW": [-2.5, 0.0, 3.6, 3.6, 3.5], "RPBE": [-1.15, 0.0, 3.6, 3.6, 3.5]}, {"step": "ZrBr4* → ZrBr3* + Br*", "rev-vdW-DF2": [0.32, 0.79, 4.7, 6.1, 7.2], "r²SCAN+rVV10": [0.4, 0.94, 3.1, 4.8, 6.0], "optB88-vdW": [0.33, 0.76, 5.0, 6.4, 7.4], "RPBE": [0.18, 6.4, 7.6, 8.4], "bonds_at_the_saddle": "Zr–Br 5.63 Å", "log10_prefactor": 13.1}, {"step": "ZrBr3* → ZrBr2* + Br*", "rev-vdW-DF2": [-0.26, 0.27, 9.8, 10.3, 10.7], "r²SCAN+rVV10": [-0.3, 0.29, 9.7, 10.2, 10.6], "optB88-vdW": [-0.25, 0.27, 9.9, 10.4, 10.7], "RPBE": [-0.43, 0.19, 10.7, 11.1, 11.3], "bonds_at_the_saddle": "Zr–Br 3.41 Å", "log10_prefactor": 12.7}, {"step": "ZrBr2* → ZrBr* + Br*", "rev-vdW-DF2": [0.09, 0.6, 5.7, 6.9, 7.7], "r²SCAN+rVV10": [0.1, 0.68, 5.0, 6.2, 7.1], "optB88-vdW": [0.09, 0.59, 5.9, 7.0, 7.8], "RPBE": [-0.03, 0.53, 6.6, 7.5, 8.2], "bonds_at_the_saddle": "Zr–Br 3.77 Å", "log10_prefactor": 12.2}, {"step": "ZrBr* → Zr* + Br*", "rev-vdW-DF2": [0.72, 1.14, 0.3, 2.4, 3.9], "r²SCAN+rVV10": [0.74, 1.23, -0.6, 3.2], "optB88-vdW": [0.75, 1.13, 0.4, 2.5, 4.0], "RPBE": [0.8, 1.19, -0.2, 2.0, 3.5], "bonds_at_the_saddle": "Zr–Br 3.70 Å", "log10_prefactor": 12.4}, {"step": "Zr* → Zr(s)", "reaction_energy_eV": {"rev-vdW-DF2": -0.55, "r²SCAN+rVV10": -0.43, "optB88-vdW": -0.56, "RPBE": -0.34}}, {"step": "ZrAl3(s) → ZrAl2(s) + Al*", "times": "13/3", "reaction_energy_eV": {"rev-vdW-DF2": 0.38, "r²SCAN+rVV10": 0.33, "optB88-vdW": 0.37, "RPBE": 0.32}}, {"step": "1/3 Zr(s) + Al* → 1/3 ZrAl3(s)", "times": "3", "reaction_energy_eV": {"rev-vdW-DF2": -0.68, "r²SCAN+rVV10": -0.76, "optB88-vdW": -0.66, "RPBE": -0.64}}, {"step": "Al* + Br* → AlBr*", "times": "4/3", "rev-vdW-DF2": [0.38, 0.61, 5.9, 7.0, 7.8], "r²SCAN+rVV10": [0.34, 0.7, 5.0, 6.3, 7.2], "optB88-vdW": [0.37, 0.59, 6.1, 7.2, 8.0], "RPBE": [0.3, 0.61, 5.9, 7.0, 7.8], "bonds_at_the_saddle": "Al–Br 2.96 Å", "log10_prefactor": 12.4}, {"step": "AlBr* + Br* → AlBr2*", "times": "4/3", "rev-vdW-DF2": [-0.08, 0.15, 10.9, 11.2, 11.4], "r²SCAN+rVV10": [-0.01, 0.24, 9.9, 10.3, 10.7], "optB88-vdW": [-0.09, 0.14, 11.0, 11.2, 11.4], "RPBE": [0.01, 0.21, 10.2, 10.6, 10.9], "bonds_at_the_saddle": "Al–Br 3.03 Å", "log10_prefactor": 12.5}, {"step": "AlBr2* + Br* → AlBr3*", "times": "4/3", "rev-vdW-DF2": [0.12, 0.14, 10.7, 11.0, 11.1], "r²SCAN+rVV10": [0.1, 0.14, 10.7, 11.0, 11.2], "optB88-vdW": [0.11, 0.13, 10.8, 11.0, 11.2], "RPBE": [0.21, 0.23, 9.8, 10.2, 10.5], "bonds_at_the_saddle": "Al–Br 2.92 Å", "log10_prefactor": 12.2}]}, {"dose": "Al(CH3)3", "sum": "10/3 ZrAl2(s) + 6 Al(CH3)3(g) + 4/3 AlBr3* → 10/3 ZrAl3(s) + 4 Al(CH3)2Br(g) + 5 C2H2(g) + 10 H2(g)", "steps": [{"step": "Al(CH3)3(g) → Al(CH3)3*", "times": "6", "rev-vdW-DF2": [-1.23, 0.0, 5.0, 4.9, 4.9], "r²SCAN+rVV10": [-1.44, 0.0, 5.0, 4.9, 4.9], "optB88-vdW": [-1.17, 0.0, 5.0, 4.9, 4.9], "RPBE": [-0.35, 0.0, 2.8, 2.4, 2.1]}, {"step": "Al(CH3)3* → Al(CH3)2* + CH3*, with no saddle by assumption", "times": "6", "note": "Many starts of Al(CH3)3* fell apart as they relaxed on the learned potential PET-MAD, so the simulation lets it split and rejoin with no saddle, beside any path that has one. DFT didn't test that.", "reaction_energy_eV": {"rev-vdW-DF2": 0.03, "r²SCAN+rVV10": 0.13, "optB88-vdW": 0.02, "RPBE": -0.11}}, {"step": "AlBr3* → AlBr2* + Br*", "times": "4/3", "rev-vdW-DF2": [-0.12, 0.02, 12.3, 12.3, 12.4], "r²SCAN+rVV10": [-0.1, 0.04, 12.1, 12.2, 12.2], "optB88-vdW": [-0.11, 0.02, 12.3, 12.3, 12.4], "RPBE": [-0.21, 0.01, 12.4, 12.4, 12.4], "bonds_at_the_saddle": "Al–Br 2.92 Å", "log10_prefactor": 12.5}, {"step": "Al(CH3)2* → Al(CH3)* + CH3*", "times": "6", "rev-vdW-DF2": [-0.11, 0.01, 12.6, 12.7, 12.7], "r²SCAN+rVV10": [-0.11, 0.04, 12.3, 12.4, 12.4], "optB88-vdW": [-0.12, 0.0, 12.7, 12.7, 12.7], "RPBE": [-0.23, 0.0, 12.7, 12.7, 12.7], "bonds_at_the_saddle": "Al–C 2.52 Å", "log10_prefactor": 12.7}, {"step": "Al(CH3)* → Al* + CH3*", "times": "10/3", "rev-vdW-DF2": [0.13, 0.81, 3.8, 5.2, 6.2], "r²SCAN+rVV10": [0.23, 0.9, 2.8, 4.4, 5.5], "optB88-vdW": [0.11, 0.82, 3.6, 5.1, 6.1], "RPBE": [0.17, 0.91, 2.7, 4.3, 5.5], "bonds_at_the_saddle": "Al–C 2.36 Å", "log10_prefactor": 12.3}, {"step": "AlBr2* + CH3* → Al(CH3)Br2*", "times": "4/3", "rev-vdW-DF2": [-0.25, 0.03, 11.5, 11.6, 11.6], "r²SCAN+rVV10": [-0.31, 0.0, 12.2, 12.2, 12.1], "optB88-vdW": [-0.27, 0.04, 11.4, 11.4, 11.5], "RPBE": [-0.16, 0.17, 10.1, 10.4, 10.6], "bonds_at_the_saddle": "Al–C 2.58 Å", "log10_prefactor": 11.8}, {"step": "Al(CH3)Br2* → Al(CH3)Br* + Br*", "times": "4/3", "rev-vdW-DF2": [-0.09, 0.04, 11.8, 11.9, 12.0], "r²SCAN+rVV10": [-0.09, 0.05, 11.8, 11.9, 11.9], "optB88-vdW": [-0.06, 0.06, 11.7, 11.8, 11.9], "RPBE": [-0.17, 0.04, 11.8, 11.9, 12.0], "bonds_at_the_saddle": "Al–Br 2.87 Å", "log10_prefactor": 12.3}, {"step": "Al(CH3)* + Br* → Al(CH3)Br*", "times": "8/3", "rev-vdW-DF2": [0.09, 0.15, 10.6, 10.9, 11.1], "r²SCAN+rVV10": [0.16, 0.24, 9.7, 10.1, 10.4], "optB88-vdW": [0.06, 0.13, 10.8, 11.1, 11.2], "RPBE": [0.15, 0.21, 10.0, 10.4, 10.7], "bonds_at_the_saddle": "Al–Br 3.05 Å", "log10_prefactor": 12.2}, {"step": "Al(CH3)Br* + CH3* → Al(CH3)2Br*", "times": "4", "note": "Its lowest proposed path had no saddle. Any further barrier is the height of a pose on that path over the lowest one.", "rev-vdW-DF2": [0.05, 0.05, 11.4, 11.6, 11.6], "r²SCAN+rVV10": [-0.03, 0.0, 12.1, 12.1, 12.0], "optB88-vdW": [0.06, 0.06, 11.3, 11.5, 11.6], "RPBE": [0.21, 0.21, 9.7, 10.2, 10.5], "log10_prefactor": 12.0}, {"step": "Al(CH3)2Br* → Al(CH3)2Br(g)", "times": "4", "rev-vdW-DF2": [1.52, 1.52, 2.3, 5.0, 6.8], "r²SCAN+rVV10": [1.67, 1.67, 0.7, 3.6, 5.7], "optB88-vdW": [1.48, 1.48, 2.7, 5.3, 7.1], "RPBE": [0.64, 0.64, 11.7, 12.7, 13.1], "log10_prefactor": 18.3}, {"step": "CH3* → CH2* + H*", "times": "10", "rev-vdW-DF2": [-0.19, 1.27, -0.1, 2.0, 3.5], "r²SCAN+rVV10": [-0.21, 1.28, -0.2, 1.9, 3.4], "optB88-vdW": [-0.19, 1.35, -0.9, 1.3, 2.9], "RPBE": [-0.04, 1.44, -1.8, 0.6, 2.3], "bonds_at_the_saddle": "C–H 1.62 Å", "log10_prefactor": 13.2}, {"step": "CH2* → CH* + H*", "times": "10", "rev-vdW-DF2": [0.4, 1.18, 2.0, 3.9, 5.3], "r²SCAN+rVV10": [0.32, 1.28, 0.9, 3.1, 4.6], "optB88-vdW": [0.4, 1.22, 3.6, 5.0], "RPBE": [0.58, 1.36, 0.1, 2.4, 4.0], "bonds_at_the_saddle": "C–H 1.75 Å", "log10_prefactor": 14.3}, {"step": "2 CH* → C2H2*", "times": "5", "rev-vdW-DF2": [-0.13, 0.97, 2.0, 3.8, 5.0], "r²SCAN+rVV10": [-0.02, 1.27, -1.2, 1.1, 2.8], "optB88-vdW": [-0.02, 1.03, 1.3, 3.3, 4.6], "RPBE": [-0.18, 0.96, 2.1, 3.9, 5.1], "bonds_at_the_saddle": "C–C 2.19 Å", "log10_prefactor": 12.3}, {"step": "C2H2* → C2H2(g)", "times": "5", "rev-vdW-DF2": [2.53, 2.53, -9.3, -4.7, -1.4], "r²SCAN+rVV10": [2.78, 2.78, -12.0, -6.9, -3.3], "optB88-vdW": [2.47, 2.47, -8.7, -4.2, -1.0], "RPBE": [1.86, 1.86, -2.1, 1.2, 3.6], "log10_prefactor": 17.6}, {"step": "2 H* → H2*", "times": "10", "note": "Its top is the highest of several saddles.", "rev-vdW-DF2": [0.5, 1.0, 2.9, 4.7, 6.0], "r²SCAN+rVV10": [0.6, 1.1, 1.8, 3.8, 5.2], "optB88-vdW": [0.48, 1.07, 2.1, 4.1, 5.5], "RPBE": [0.38, 1.03, 2.6, 4.5, 5.8], "bonds_at_the_saddle": "H–H 1.08 Å", "log10_prefactor": 13.5}, {"step": "H2* → H2(g)", "times": "10", "rev-vdW-DF2": [0.06, 0.06, 11.4, 11.4, 11.3], "r²SCAN+rVV10": [0.05, 0.05, 11.5, 11.4, 11.4], "optB88-vdW": [0.07, 0.07, 11.3, 11.3, 11.2], "RPBE": [-0.01, 0.0, 12.1, 11.9, 11.8], "log10_prefactor": 11.9}, {"step": "ZrAl2(s) + Al* → ZrAl3(s)", "times": "10/3", "reaction_energy_eV": {"rev-vdW-DF2": -0.38, "r²SCAN+rVV10": -0.33, "optB88-vdW": -0.37, "RPBE": -0.32}}]}]}, "competing_reactions": {"fastest_steps_of_each_reactant_and_ligand": {"ZrBr4*": [{"step": "ZrBr4* + Al(CH3)2* → Al(CH3)2Br* + ZrBr3*", "rev-vdW-DF2": [0.35, 5.7, 6.8, 7.7], "r²SCAN+rVV10": [0.42, 0.7, 4.8, 6.2, 7.1], "optB88-vdW": [0.34, 0.6, 5.9, 7.0, 7.8], "RPBE": [0.3, 0.73, 4.5, 5.9, 6.8], "bonds_at_the_saddle": "Zr–Br 3.58 Å, Al–Br 2.78 Å", "log10_prefactor": 12.3}, {"step": "ZrBr4* → ZrBr3* + Br*", "values": "as above"}, {"step": "ZrBr4* + Al* → ZrBr3* + AlBr*", "note": "Its top is the highest of several saddles.", "rev-vdW-DF2": [0.71, 0.91, 3.1, 4.8, 6.0], "r²SCAN+rVV10": [0.74, 1.03, 1.9, 3.8, 5.1], "optB88-vdW": [0.7, 0.94, 2.8, 4.6, 5.8], "RPBE": [0.47, 0.85, 3.8, 5.4, 6.5], "bonds_at_the_saddle": "Zr–Br 3.49 Å, Br–Al 2.36 Å", "log10_prefactor": 12.8}, {"step": "ZrBr4* → ZrBr4(g)", "rev-vdW-DF2": [2.52, 2.52, -8.4, -3.9, -0.8], "r²SCAN+rVV10": [2.67, 2.67, -10.0, -5.2, -1.9], "optB88-vdW": [2.5, 2.5, -8.2, -3.7, -0.6], "RPBE": [1.15, 1.15, 6.3, 8.2, 9.5], "log10_prefactor": 18.3}], "Al(CH3)3*": [{"step": "Al(CH3)3* → Al(CH3)2* + CH3*", "note": "In DFT further bonds parted beyond its top.", "rev-vdW-DF2": [0.03, 0.03, 12.6, 12.6, 12.7], "r²SCAN+rVV10": [0.13, 0.13, 12.4, 12.4, 12.5], "optB88-vdW": [0.02, 0.02, 12.6, 12.6, 12.7], "RPBE": [-0.11, 0.01, 12.7, 12.7, 12.7], "bonds_at_the_saddle": "Al–C 2.56 Å", "log10_prefactor": 12.9}, {"step": "Al(CH3)3* → Al(CH3)3(g)", "rev-vdW-DF2": [1.23, 1.23, 5.9, 8.0, 9.4], "r²SCAN+rVV10": [1.44, 1.44, 3.6, 6.1, 7.8], "optB88-vdW": [1.17, 1.17, 6.4, 8.4, 9.8], "RPBE": [0.35, 0.35, 13.0, 13.1, 13.1], "log10_prefactor": 18.8}, {"step": "ZrBr4* + Al(CH3)3* → Al(CH3)3Br* + ZrBr3*", "rev-vdW-DF2": [1.05, -4.1, -1.1, 1.0], "r²SCAN+rVV10": [1.32, 1.81, -6.3, -2.9, -0.5], "optB88-vdW": [0.91, 1.48, -2.8, 0.0, 2.0], "RPBE": [0.61, 1.63, -4.5, -1.4, 0.8], "bonds_at_the_saddle": "Zr–Br 3.86 Å, Al–Br 2.77 Å", "log10_prefactor": 13.0}], "CH3*": [{"step": "CH3* → CH2* + H*", "values": "as above"}, {"step": "CH3* → CH3(g)", "rev-vdW-DF2": [2.19, 2.19, -6.6, -2.8, -0.2], "r²SCAN+rVV10": [2.03, 2.03, -5.0, -1.5, 1.0], "optB88-vdW": [2.19, 2.19, -6.7, -2.8, -0.2], "RPBE": [1.84, 1.84, -3.0, 0.2, 2.4], "log10_prefactor": 16.4}]}, "the_precursor_alone": {"gases_given_off_less_taken_up_per_nm2": {"ZrBr4(g)": -1.2, "AlBr3(g)": 0.87, "AlBr(g)": 0.32}, "left_on_each_nm2": {"Br*": 1.8}, "one_of_its_routes": "2 ZrAl3(s) + ZrBr4(g) → 3 ZrAl2(s) + 4 Br*", "steps": [{"step": "ZrBr4(g) → ZrBr4*", "values": "as above"}, {"step": "ZrBr4* → ZrBr3* + Br*", "values": "as above"}, {"step": "ZrBr3* → ZrBr2* + Br*", "values": "as above"}, {"step": "ZrBr2* → ZrBr* + Br*", "values": "as above"}, {"step": "ZrBr* → Zr* + Br*", "values": "as above"}, {"step": "Zr* → Zr(s)", "values": "as above"}, {"step": "ZrAl3(s) → ZrAl2(s) + Al*", "times": "2", "values": "as above"}, {"step": "1/2 Zr(s) + Al* → 1/2 ZrAl2(s)", "times": "2", "reaction_energy_eV": {"rev-vdW-DF2": -0.83, "r²SCAN+rVV10": -0.98, "optB88-vdW": -0.8, "RPBE": -0.8}}]}, "by_thermodynamics": {"ZrBr4": "none", "Al(CH3)3": {"reaction": "9/13 ZrAl3(s) + Al(CH3)3(g) → 10/13 Al4C3(s) + 9/13 ZrC(s) + 9/2 H2(g)", "electronic energy, and free energy at 200, 300 and 400 °C with each gas at 1 bar, in eV": {"rev-vdW-DF2": [0.05, -2.14, -2.42, -2.72], "r²SCAN+rVV10": [0.12, -2.06, -2.35, -2.65], "optB88-vdW": [-0.24, -2.43, -2.71, -3.01], "RPBE": [1.48, -0.71, -0.99, -1.29]}}}, "decomposition_in_the_gas": {"method": "Single points in Gaussian bases in our DFT code, on PBE0-D3(BJ) structures, for the single steps that a search with the learned potential OrbMol-v2 found likeliest. Saddles have transition-state theory's rates, and bonds that break without one a ceiling, from rejoining at every collision. Surfaces, chains and routes of several steps aren't counted, and can be far faster. Against 5 measured rates of silanes' and aluminium alkyls' eliminations at high pressure, the rates were off by a mean factor of 18.1 in ωB97M-V, 19.8 in PBE0-D3(BJ) and 86.0 in r²SCAN-D4. So ωB97M-V missed our pass mark (tenfold, with differences under 50% off and 85% right in sign). No transition metal's rate was checked, nor the slowing at low pressure. These rates aren't in the simulation.", "ZrBr4": {"fastest_at_400_°C": "ZrBr4 → ZrBr3 + Br", "log10 of a ceiling on the calculated channels' forward rate per second at 200, 300 and 400 °C": {"ωB97M-V": [-26.1, -18.9, -14.0], "PBE0-D3(BJ)": [-27.4, -20.0, -14.9], "r²SCAN-D4": [-28.3, -20.7, -15.5], "ωB97M(2)": [-27.6, -20.1, -15.0], "CCSD(T)": [-27.6, -20.1, -15.0]}}, "Al(CH3)3": {"fastest_at_400_°C": "Al(CH3)3 → Al(CH3)2 + CH3", "log10 of a ceiling on the calculated channels' forward rate per second at 200, 300 and 400 °C": {"ωB97M-V": [-21.6, -14.8, -9.9], "PBE0-D3(BJ)": [-18.9, -12.6, -8.1], "r²SCAN-D4": [-17.6, -11.4, -7.1], "ωB97M(2)": [-21.1, -14.3, -9.6], "CCSD(T)": [-20.3, -13.7, -9.0]}}}}, "simulated_growth": {"about": "Simulated every 25 °C. Growth is the metal's atoms a nm² in the last cycle, and counts from 0.15. That deposit may then still be changing, by tenfold or more. What one reactant deposits otherwise is named at about that share, and etching is a net loss of the metal. Such rates assume an endless supply of gas. Self-limited growth needn't be saturated, since the cycle may clear the residues that stop a reactant by itself. A window is where growth is self-limited, the metal's share of the deposit is within 9 at.% of the film's, the precursor doesn't go on depositing with its residues, and no foreign solid is named. One is named only if it's favoured at the end of every dose (in unlimited growth, of the precursor's), among the elements and the incomplete set of compounds, nearly all binary, that were calculated. The face also has to hold over one atom a nm² of each of its foreign elements, even if only in whole ligands, so a solid may be favoured within a window too. Of several, the one that gains most for each of its atoms is named, though another may be more stable. All four functionals put every checked deposition from a halide, a carbonyl or RuO4 too far uphill, by about half of its enthalpy's mean size, so a lack of growth, or etching, may be false even where they agree.", "rev-vdW-DF2": {"Zr in a cycle": [0.037, 0, 0.013, 0.19, 1.1, 3.3, 5.4], "Al in a cycle": [-0.018, 0, 0.023, 0.39, 3.4, 15, 110], "Zr from the precursor alone": [0, 0, 0, 0, 0, 0, 0], "atoms from Al(CH3)3 alone, in one dose after a long exposure of the clean face": [0, 0, 0, 0.084, 1.4, 15, 110], "still_changing_in_the_last_cycle": "100 °C", "earlier_cycles_that_did_grow_where_the_last_doesn't,_if_ten_or_more": {"125 °C": 20}, "at_225_°C_where_the_cycles_give_no_growth": {"left_on_each_nm2": {"C2H2*": 5.7, "CH2*": 0.46, "C*": 0.063}, "most_limiting_step": "CH3* → CH2* + H*, in the dose and purge of Al(CH3)3. Its barrier on the bare face is 1.27 eV. Made ten times faster both ways, it raises the growth a few cycles later from 0.055 to 0.13, the most of 10 tried that pile up no residue."}}, "r²SCAN+rVV10": {"°C": [100, 150, 200, 250, 300, 350, 400], "Zr in a cycle": [0.0077, 0, 0.011, 0.096, 1.0, 2.5, 5.5], "Al in a cycle": [-0.0087, 0.0096, 0.027, 0.28, 3.1, 12, 92], "Zr from the precursor alone": [0, 0, 0, 0, 0, 0, 0], "atoms from Al(CH3)3 alone, in one dose after a long exposure of the clean face": [0, 0, 0, 0.05, 0.96, 11, 91], "still_changing_in_the_last_cycle": "125 and 225 °C", "earlier_cycles_that_did_grow_where_the_last_doesn't,_if_ten_or_more": {"150 °C": 10}, "at_250_°C_where_the_cycles_give_no_growth": {"left_on_each_nm2": {"C2H2*": 6.6, "CH2*": 0.23, "Al(CH3)*": 0.06, "Al*": 0.055}, "most_limiting_step": "ZrBr* → Zr* + Br*, in the dose and purge of ZrBr4. Its barrier on the bare face is 1.23 eV. Made ten times faster both ways, it raises the growth a few cycles later from 0.096 to 0.31, the most of 13 tried that pile up no residue. It makes a bare adatom, which real growth may not need."}}, "optB88-vdW": {"°C": [100, 150, 200, 250, 300, 350, 400], "Zr in a cycle": [0.028, 0, 0.01, 0.11, 0.64, 2.4, 4.7], "Al in a cycle": [0, 0, 0.011, 0.21, 1.7, 7.2, 37], "Zr from the precursor alone": [0, 0, -0.0079, 0, 0, 0, 0], "atoms from Al(CH3)3 alone, in one dose after a long exposure of the clean face": [0, 0, 0, 0.031, 0.48, 5.1, 40], "still_changing_in_the_last_cycle": "100 to 125 °C", "earlier_cycles_that_did_grow_where_the_last_doesn't,_if_ten_or_more": {"125 °C": 23, "150 °C": 11}, "at_250_°C_where_the_cycles_give_no_growth": {"left_on_each_nm2": {"C2H2*": 3.1, "C*": 2.3, "CH2*": 2.1, "C2*": 0.069}, "most_limiting_step": "CH3* → CH2* + H*, in the dose and purge of Al(CH3)3. Its barrier on the bare face is 1.35 eV. Made ten times faster both ways, it raises the growth a few cycles later from 0.11 to 0.23, the most of 13 tried that pile up no residue."}}, "RPBE": {"°C": [100, 150, 200, 250, 300, 350, 400], "Zr in a cycle": [0.021, 0.06, 0.036, 0.15, 0.94, 3.5, 4.9], "Al in a cycle": [-0.028, 0, 0.033, 0.32, 2.8, 10, 45], "Zr from the precursor alone": [0, 0, 0.0066, 0, 0, -0.0076, "etches all within reach"], "atoms from Al(CH3)3 alone, in one dose after a long exposure of the clean face": [0, 0, 0, 0.062, 0.84, 7.3, 49], "still_changing_in_the_last_cycle": "125 and 175 °C", "earlier_cycles_that_did_grow_where_the_last_doesn't,_if_ten_or_more": {"150 °C": 12, "175 °C": 50, "200 °C": 31}, "at_250_°C_where_the_cycles_give_no_growth": {"left_on_each_nm2": {"CH2*": 2.9, "CH*": 0.14}, "most_limiting_step": "CH3* → CH3(g), in the dose and purge of Al(CH3)3. Its barrier on the bare face is 1.84 eV. Made ten times faster both ways, it raises the growth a few cycles later from 0.15 to 0.37, the most of 12 tried that pile up no residue."}}, "rev-vdW-DF2, if every adsorbate crowds every other": {"50 °C": "no growth of ZrAl3", "75 °C": "no growth of ZrAl3, with solid ZrH2 favoured", "100 to 225 °C": "no growth of ZrAl3, with solid ZrC favoured", "250 to 275 °C": "no growth of ZrAl3, with solid C favoured", "300 to 350 °C": "growth, with solid C favoured; the co-reactant by itself, from the clean face, goes on depositing its own metal", "375 °C": "growth, with solid C favoured; a dose converts or removes nearly all of the main solid within reach, so the amounts may depend on that assumed depth; the co-reactant by itself, from the clean face, goes on depositing its own metal", "400 °C": "growth, off the film's composition, with solid C favoured; a dose converts or removes nearly all of the main solid within reach, so the amounts may depend on that assumed depth; the co-reactant by itself, from the clean face, goes on depositing its own metal", "425 to 650 °C": "the cycles deposit an excess of the co-reactant's metal, off the film's composition, with solid C favoured; a dose converts or removes nearly all of the main solid within reach, so the amounts may depend on that assumed depth; the co-reactant by itself, from the clean face, goes on depositing its own metal"}, "rev-vdW-DF2, if a metal atom can join or leave the film with one halogen, as at a kink": {"50 to 250 °C": "no growth of ZrAl3, with solid ZrC favoured", "275 °C": "growth, with solid ZrC favoured; a dose converts or removes nearly all of the main solid within reach, so the amounts may depend on that assumed depth; the co-reactant by itself, from the clean face, goes on depositing its own metal", "300 °C": "growth, with solid C favoured; a dose converts or removes nearly all of the main solid within reach, so the amounts may depend on that assumed depth; the co-reactant by itself, from the clean face, goes on depositing its own metal", "325 to 350 °C": "growth, with solid C favoured; the co-reactant by itself, from the clean face, goes on depositing its own metal", "375 °C": "growth, off the film's composition, with solid C favoured; a dose converts or removes nearly all of the main solid within reach, so the amounts may depend on that assumed depth; the co-reactant by itself, from the clean face, goes on depositing its own metal", "400 to 650 °C": "the cycles deposit an excess of the co-reactant's metal, off the film's composition, with solid C favoured; a dose converts or removes nearly all of the main solid within reach, so the amounts may depend on that assumed depth; the co-reactant by itself, from the clean face, goes on depositing its own metal"}}, "one_simulated_cycle": {"about": "Only the largest amounts are given.", "doses": [{"dose": "ZrBr4", "gases_given_off_less_taken_up": {"ZrBr4(g)": -0.19, "H2(g)": 0.15, "C2H2(g)": 0.098}, "left_after_its_purge": {"C2H2*": 5.2, "CH2*": 0.27, "C2*": 0.26, "AlBr3*": 0.23, "C*": 0.18}, "change_in_solids": {"ZrAl3(s)": -0.38, "Zr2Al3(s)": 0.21, "ZrAl2(s)": 0.12}}, {"dose": "Al(CH3)3", "gases_given_off_less_taken_up": {"H2(g)": 1.7, "Al(CH3)3(g)": -1.1, "C2H2(g)": 0.81, "Al(CH3)2Br(g)": 0.75, "CH3(g)": 0.083, "CH4(g)": 0.017}, "left_after_its_purge": {"C2H2*": 5.4, "CH2*": 0.34, "C*": 0.15, "C2*": 0.15}, "change_in_solids": {"ZrAl3(s)": 0.4, "Zr2Al3(s)": -0.21, "ZrAl2(s)": 0.051}}]}, "simulated_window_up_to_400_°C": {"rev-vdW-DF2": "none", "r²SCAN+rVV10": "none", "optB88-vdW": "none", "RPBE": "none", "agreement": "No functional has one.", "rev-vdW-DF2, if every adsorbate crowds every other": "none", "rev-vdW-DF2, if a metal atom can join or leave the film with one halogen, as at a kink": "none", "self-limited growth, without the window's other conditions": {"rev-vdW-DF2": "250 °C", "r²SCAN+rVV10": "none", "optB88-vdW": "275 °C", "RPBE": "none"}}}